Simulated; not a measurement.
{"formula": "W2MoSe4S2", "space_group": "P3m1", "property": "Bader charges", "method": {"name": "r²SCAN+rVV10, with Bader's analysis of the density", "program": "our DFT code", "known_error": "In our tests on over 100 crystals, our DFT code's and VASP's mean charges of an element differed by 0.01 e in the median, and by about 0.3 e at most, in perchlorates, where our DFT code's match a calculation with all the electrons."}, "notes": ["Sites are numbered by element in the order of the structure's list, and are given only where an element's atoms differ by 0.05 e or more.", "A Bader charge is not an oxidation state: in a salt it's usually smaller, and in an alloy it also counts how the atoms share the space.", "Our own script averages the atoms' charges, and gives any maximum of the density on a bond between two like atoms of a non-metal or metalloid to those atoms.", "The values leave out spin–orbit coupling.", "The remaining notes are on the crystal's structure and ground state.", "With spin–orbit coupling a gap in r²SCAN+rVV10 is usually too narrow, so it needn't be nearer the real one than the gap without."], "caution": "The crystal's structure or ground state is in some doubt; see the notes after the results.", "values": {"mean_charges_e": {"W": 1.32, "Mo": 1.04, "Se": -0.55, "S": -0.75}, "charges_of_unlike_sites_e": {"W1": 1.48, "W2": 1.15, "Se1": -0.57, "Se2": -0.58, "Se3": -0.52, "Se4": -0.52}, "mean_basin_volumes_Å3": {"W": 13.6, "Mo": 13.6, "Se": 24.1, "S": 23.0}}, "structure": {"cell": {"a": 3.254, "c": 19.984}, "sites": [["W", "1a", 0, 0, 0], ["W", "1b", "1/3", "2/3", 0.32], ["Mo", "1a", 0, 0, 0.6505], ["Se", "1a", 0, 0, 0.2358], ["Se", "1a", 0, 0, 0.4042], ["Se", "1b", "1/3", "2/3", 0.5667], ["Se", "1b", "1/3", "2/3", 0.7344], ["S", "1b", "1/3", "2/3", 0.0768], ["S", "1b", "1/3", "2/3", 0.9232]], "relaxed_in": "r²SCAN+rVV10", "starting_structure": "a calculated one from the Alexandria database"}, "ground_state": {"method": "r²SCAN+rVV10", "program": "our DFT code", "energy_above_hull_meV_per_atom": 21, "magnetic_order": "none"}, "notes_on_the_results": {"notes": ["The remaining notes are on the crystal's structure and ground state.", "At its size, the gap in r²SCAN+rVV10 is typically 20 to 40% too narrow, by our tests, and can be under half the real one."]}, "run_times": {"this_property": ["Our DFT code, r²SCAN+rVV10 single point with Bader charges (9 atoms, 288 k-points): 34 s on 4 vCPUs (AMD EPYC)."]}}